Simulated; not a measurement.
{"step": "SiClI* → SiI* + Cl*", "face": "NbSi₂(10-12)", "about": "Part of a network of reactions for the thermal atomic layer deposition of NbSi2 on itself. The slab was cut from the crystal at rev-vdW-DF2's lattice (a = 4.810, c = 6.607 Å), and is 7.6 Å thick, with its lowest 52% of atoms held and Si outermost. In rev-vdW-DF2 it had the lowest surface energy, by only 1 to 3%, of 24 endings of 6 low-index faces that aren't polar, each in its smallest cell, at chemical potentials midway between those of the film's equilibria with its two neighbouring solids. In rev-vdW-DF2's tests of this slab with Cl, CO and an adatom, a finer k-mesh than the energies' moved an energy of adsorption by up to 0.006 eV (0.5%), a wider cell (where the site was the same) by 0.01 eV (1.0%), and more held layers by 0.03 eV (2.5%), where the percentages are of those energies' mean size.", "method": "Plane-wave PAW DFT in our DFT code. rev-vdW-DF2 made the structures and vibrations, from starts that learned potentials proposed, and r²SCAN+rVV10, optB88-vdW and RPBE are single points on those structures. optB88-vdW is close kin to rev-vdW-DF2, so their agreement shows little, and RPBE has no dispersion, so it binds large fragments too weakly. A star marks what is adsorbed. Each fragment is alone in its cell on a clean face, where a film that grows is crowded and rough. Energies are electronic, with no zero-point energy unless they say so. The slab is Nb27Si60, with its lowest 45 atoms held, in a cell of 1.53 nm² by 25 Å, with a dipole correction. Its k-mesh is 2×2 shifted for structures and 3×3 shifted for energies, which are extrapolated from a Gaussian smearing of 0.2 eV. Each energy had a search for lower electronic states. rev-vdW-DF2's also tested for a magnet, and the other methods have spin only where it found one. Wavenumbers are with the slab held still, so by the reduced mass the stretch of a bond to one of its atoms is too low, by up to about half where that atom is much the lighter. Reactants and products are each at their lowest found, and apart, from runs that aren't among those timed here. Atoms count as bonded within 1.22 times the sum of their covalent radii plus 0.1 Å, and hollows of different stacking aren't told apart.", "search": "The learned potential PET-MAD began 18 scans and 40 guesses with the bonds half made, and refined the lowest, which it also tried at 24 other places. Another learned potential climbed from 32 copies of the lowest tops. DFT tried 4 of the lowest paths, and a lower one may exist. Moves between sites and conformers are taken to be faster than the step. One calculator jumped between all these structures, which is the likely cause of any warning on its trajectory's energy.", "known_errors": ["Against 15 barriers of small molecules on Ru, Rh, Ir and NiAl, derived from measurements (three are those of functionals that match molecular beams, one of them RPBE), the mean absolute error was 0.41 eV (46% of the mean size) in rev-vdW-DF2, 0.50 (55%) in r²SCAN+rVV10, 0.35 (39%) in optB88-vdW and 0.16 (18%) in RPBE. On average rev-vdW-DF2 put the 7 from the gas 0.56 eV (77%) too low, the 5 splittings on the surface 0.29 eV (31%) too low and the 3 recombinations 0.28 eV (22%) too high. In rev-vdW-DF2, 29 differences between them of over 0.2 eV (0.87 on average) were 58% off, and 86% had the right sign. So rev-vdW-DF2 missed our pass mark (0.2 eV and 25%, with differences under 50% off and 85% right in sign). RPBE met it. Trends between faces are barely tested. No measured case had a halogen, a precursor or a large ligand, or was on Mo or a silicide.", "A random 162 steps were searched again on PET-MAD alone, about three times as hard and from another seed. In rev-vdW-DF2 its top was over 0.1 eV lower (about 14% of a typical barrier) in 24, and that much higher in 11. Only 10 of the lower ones were converged saddles that lead to the products, and those were at most 0.5 eV lower.", "As a test of the program alone, VASP made r²SCAN+rVV10 single points on the same structures for 1099 steps of smaller fragments without spin. Its barriers differed from our DFT code's by a mean 0.004 eV (0.6% of their mean size), and by at most 0.03."], "outcome": "The top is a saddle that was converged on DFT's forces, with a negative curvature along its mode. DFT relaxations from its two sides gave the structures before and after it. Those could stop at 0.05 eV/Å, so either may be a shelf and no true minimum.", "top_above_the_reactants_eV": {"rev-vdW-DF2": 0.35, "r²SCAN+rVV10": 0.38, "optB88-vdW": 0.36, "RPBE": 0.38, "range": "0.03 eV, 8% of their mean size (0.03 eV without RPBE)"}, "reaction_energy_eV": {"rev-vdW-DF2": -0.85, "r²SCAN+rVV10": -0.95, "optB88-vdW": -0.8, "RPBE": -0.8, "range": "0.15 eV, 18% of their mean size (0.15 eV without RPBE)", "signs": "agree"}, "rates": {"about": "By transition-state theory, at kT/h over the highest in free energy of the top and the two sides, with no tunnelling, diffusion or count of equivalent paths. Where two fragments meet, a constant is per site, and is to be multiplied by both coverages. The adsorbate's atoms vibrate harmonically on a rigid slab, with imaginary modes and those under 50 cm⁻¹ raised to that, which understates the entropy of what is loosely bound.", "°C": [200, 300, 400], "forward": {"rev-vdW-DF2_zero_point_change_to_the_top_eV": -0.01, "rev-vdW-DF2_prefactor_over_the_top_at_300_°C_per_s": "1.7e+12", "log10_rate_constant_per_s": {"rev-vdW-DF2": [8.6, 9.3, 9.7], "r²SCAN+rVV10": [8.3, 9.0, 9.5], "optB88-vdW": [8.5, 9.2, 9.6], "RPBE": [8.3, 9.0, 9.5], "range": [0.3, 0.3, 0.2], "range_without_RPBE": [0.3, 0.3, 0.2]}}, "backward": {"rev-vdW-DF2_zero_point_change_to_the_top_eV": -0.02, "rev-vdW-DF2_prefactor_over_the_top_at_300_°C_per_s": "8.3e+12", "log10_rate_constant_per_s": {"rev-vdW-DF2": [0.3, 2.5, 4.1], "r²SCAN+rVV10": [-1.1, 1.4, 3.1], "optB88-vdW": [0.7, 2.9, 4.4], "RPBE": [0.6, 2.7, 4.3], "range": [1.8, 1.5, 1.3], "range_without_RPBE": [1.8, 1.5, 1.3]}}}, "in_rev-vdW-DF2": {"apart": {"SiClI*": "Si to 1 Nb and 1 Si; I to 1 Nb", "Cl*": "Cl to 1 Nb and 1 Si", "SiI*": "Si to 2 Nb and 2 Si"}, "along_the_path": {"before": {"eV_against_the_top_on_the_structures_mesh": -0.19, "parting_Cl1–Si2_Å": 2.2, "bonded": "Cl to 1 Nb; Si to 1 Nb and 1 Si"}, "top": {"eV_against_the_top_on_the_structures_mesh": 0.0, "parting_Cl1–Si2_Å": 2.52, "bonded": "Cl to 1 Nb and 1 Si; Si to 2 Nb and 1 Si"}, "after": {"eV_against_the_top_on_the_structures_mesh": -1.12, "parting_Cl1–Si2_Å": 5.68, "bonded": "Cl to 1 Nb and 1 Si; Si to 2 Nb and 2 Si"}}, "at_the_top": {"bonds_to_the_slab_Å": {"Cl1–Si(s)": [2.44], "Cl1–Nb(s)": [2.67], "Si2–Si(s)": [2.39], "Si2–Nb(s)": [2.48, 3.18]}, "own_bonds_Å": {"Cl1–Si2": 2.52, "Si2–I3": 2.46}, "bader_charge_e": -0.54, "bader_charges_e": {"Cl1": -0.63, "Si2": 0.49, "I3": -0.4}, "work_function_eV": {"clean": 4.98, "with_it": 4.78}, "d_band_centre_of_the_bonded_atoms_when_clean_eV": 0.62, "largest_move_of_a_slab_atom_Å": 0.21, "wavenumbers_cm-1": "93i 21 35 71 116 143 180 213 424", "structure_Å": "Cl1 0.00 0.00 1.67; Si2 0.18 2.47 1.19; I3 0.22 3.11 3.57; Nb(s) 1.21 0.13 -0.71; Si(s) -1.17 -1.12 -0.15; Nb(s) -0.21 3.04 -1.19; Si(s) 2.29 2.53 0.08"}}, "doubts": ["Some of these results are doubtful; see the notes after them."], "notes_on_the_results": {"doubts": ["SiI* has a pose 0.26 eV lower in rev-vdW-DF2 that counts as broken, though its Si–I distance is only 3.29 Å, so its energy depends on where a bond is taken to end."]}, "run_times": ["a search for a fragment's poses with the learned potential PET-MAD (90 atoms): 414 s on 16 vCPUs (AMD EPYC).", "a search for a step's saddles with the learned potential PET-MAD (90 atoms): 691 s on 16 vCPUs (AMD EPYC).", "rev-vdW-DF2 search for a saddle and its ends in our DFT code, with the learned potential PET-MAD choosing the steps, 2 runs (90 atoms): 437 to 709 s each on 16 vCPUs (AMD EPYC).", "rev-vdW-DF2 relaxation of a slab in our DFT code (87 atoms): 33 s on 16 vCPUs (AMD EPYC).", "rev-vdW-DF2 single point on a slab in our DFT code, with a search for lower electronic states, 3 runs (87 to 90 atoms): 16 to 277 s each on 16 vCPUs (AMD EPYC, Intel Xeon).", "r²SCAN+rVV10 single point on a slab in our DFT code, with a search for lower electronic states, 2 runs (87 to 90 atoms): 89 to 119 s each on 16 vCPUs (AMD EPYC).", "optB88-vdW single point on a slab in our DFT code, with a search for lower electronic states, 2 runs (87 to 90 atoms): 48 to 118 s each on 16 vCPUs (AMD EPYC).", "RPBE single point on a slab in our DFT code, with a search for lower electronic states, 2 runs (87 to 90 atoms): 24 to 37 s each on 16 vCPUs (AMD EPYC).", "searches for saddles and their ends with a learned potential, and not DFT (90 atoms): 10 s on one shared H100.", "rev-vdW-DF2 force constants of an adsorbate by finite differences in our DFT code (90 atoms): 256 s on 16 vCPUs (AMD EPYC)."]}